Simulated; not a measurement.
{"formula": "K3Li2RuF9", "space_group": "P-3m1", "property": "Mössbauer parameters", "of": {"nucleus": "99Ru"}, "method": {"name": "r²SCAN", "program": "dft", "known_error": "In our tests its isomer shifts missed 11 measured ones by 0.06 mm/s on average, of a range of 1.9."}, "notes": ["The parameters are for atoms at rest. Velocities are for the γ ray of 89.4 keV. The coupling is eQVzz, for the excited level's tabulated quadrupole moment Q of +231 mb (Stone, IAEA, INDC(NDS)-0833, 2021).", "The hyperfine field rests on the calculated magnetic order, leaves out its orbital and dipolar parts, which can be as large, and isn't given as a value. In our tests on two oxides, with parallel spins, it was 0.9 and 2.9 times the measured one.", "The isomer shift is against Ru metal, from the density at the nucleus by a straight line that is fitted to the measured shifts of 11 sites. Four of those are complex ions, which we calculated in salts of our own choice. We haven't compared this nucleus's calculated couplings with measured ones.", "The gradients are those of the magnetic state, whose order, uneven filling of the orbitals or slight distortion can give a site a gradient or an asymmetry that the structure's symmetry forbids.", "The gradient at Ru depends on how its open d shell is filled, which spin–orbit coupling, left out here, can change. In our tests on four salts of Fe with nearly degenerate d orbitals, the splittings were mostly 1.6 to 3 times too large.", "The remaining notes are on the crystal's structure and ground state.", "r²SCAN can choose the wrong magnetic order, or give one to a crystal that really has none."], "caution": "The crystal's structure or ground state is in some doubt; see the notes after the results.", "values": {"sites": {"Ru": {"isomer_shift_mm_per_s": -0.32, "quadrupole_coupling_mm_per_s": -1.96, "Vzz_1e21_V_per_m2": -25.3, "asymmetry": 0, "Vzz_axis": "along c", "contact_hyperfine_field_T": null}}}, "structure": {"cell": {"a": 5.717, "c": 7.113}, "sites": [["K", "1a", 0, 0, 0], ["K", "2d", "1/3", "2/3", 0.2967], ["Li", "2d", "1/3", "2/3", 0.8848], ["Ru", "1b", 0, 0, 0.5], ["F", "3e", 0.5, 0, 0], ["F", "6i", 0.1615, 0.8385, 0.6506]], "relaxed_in": "r²SCAN", "starting_structure": "a calculated one from the Alexandria database"}, "ground_state": {"method": "r²SCAN", "program": "dft", "energy_above_hull_meV_per_atom": 22, "magnetic_order": "ferromagnetic", "kind_of_order_is_decided_in_this_method": false}, "notes_on_the_results": {"notes": ["At Ru the calculation gives a contact hyperfine field of −42.4 T, counted as positive along the crystal's net spin moment.", "By Löwdin's projections, Ru's d orbitals hold 5.90 electrons, and dxy + dx²−y² − (dxz + dyz)/2 − dz² is −0.69, with z along the axis of Vzz. These counts move charge from anions to cations, so they compare only between sites with like neighbours, and to about 0.03 electron. A positive imbalance makes Vzz more positive, but uneven p orbitals, which aren't counted, often outweigh it.", "The remaining notes are on the crystal's structure and ground state.", "The magnetic order is undecided, since the lowest states are too close to rank with confidence.", "Without a U, the gap in r²SCAN of a compound with moments on an open d shell can be several times too narrow.", "The ground state leaves out spin–orbit coupling, which is strong on Ru, and can change or remove the moments, and with them the order and any gap."]}, "run_times": {"this_property": ["r²SCAN single point with electric field gradients (15 atoms, 288 k-points, spin-polarised): 24 s on 16 vCPUs (Intel Xeon).", "r²SCAN single point (15 atoms, 288 k-points, spin-polarised): 28 s on 16 vCPUs (Intel Xeon).", "Together these used 14 vCPU-minutes."]}}